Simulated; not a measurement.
{"formula": "C4H20I8N2O4Sb2", "space_group": "P2_1/c", "property": "effective masses", "method": {"name": "r²SCAN+rVV10 without spin–orbit coupling or phonons, as the bare bands' conductivity masses, averaged over each edge's carriers at 300 K", "program": "The DFT code and BoltzTraP2 26.3.1", "known_error": "In our tests against HSE06 with spin–orbit coupling, r²SCAN's mean masses were 8% off for the electrons of 12 semiconductors and 13% off for the holes of nine, which were mostly too light."}, "notes": ["A carrier's mass is the harmonic mean over directions.", "The distance to the next band is the least at one k-point, among the states within 0.1 eV of the edge.", "Spin–orbit coupling on its heavy atoms can change the masses markedly.", "Coordinates of k are in the reciprocal axes of the conventional cell.", "The remaining notes are on the crystal's structure and ground state.", "The gap in r²SCAN+rVV10 is typically 20 to 30% too narrow, by our tests.", "With spin–orbit coupling a gap in r²SCAN+rVV10 is usually too narrow, so it needn't be nearer the real one than the gap without."], "caution": "Some of these results are doubtful; see the notes after them.", "structure": {"cell": {"a": 7.239, "b": 12.885, "c": 13.917, "beta": 94.2}, "sites": [["N", "4e", 0.0275, 0.0831, 0.0682], ["H", "4e", 0.0247, 0.03, 0.8279], ["H", "4e", 0.0823, 0.1739, 0.9479], ["H", "4e", 0.107, 0.6126, 0.4306], ["H", "4e", 0.1185, 0.1248, 0.1144], ["H", "4e", 0.1725, 0.5535, 0.6063], ["H", "4e", 0.2357, 0.0677, 0.9721], ["H", "4e", 0.3702, 0.2284, 0.1843], ["H", "4e", 0.3831, 0.1172, 0.2234], ["H", "4e", 0.3805, 0.6865, 0.5], ["H", "4e", 0.4323, 0.6284, 0.4105], ["Sb", "4e", 0.2587, 0.519, 0.0894], ["C", "4e", 0.0287, 0.5273, 0.6009], ["C", "4e", 0.0912, 0.0925, 0.969], ["O", "4e", 0.3461, 0.626, 0.4612], ["O", "4e", 0.3569, 0.156, 0.1642], ["I", "4e", 0.0726, 0.6222, 0.9008], ["I", "4e", 0.1215, 0.6811, 0.2039], ["I", "4e", 0.4042, 0.1519, 0.4389], ["I", "4e", 0.4341, 0.0875, 0.7587]], "relaxed_in": "r²SCAN+rVV10", "starting_structure": "a measured one from the Crystallography Open Database"}, "values": {"electron_mass_mₑ": 2.3, "electron_masses_by_direction_mₑ": {"at 7° from c": 1.4, "along b": 2.5, "at 7° from the normal to the bc plane": 4.8}, "electron_density_of_states_mass_mₑ": 6.5, "effective_density_of_conduction_states_at_300_K_per_cm3": 4.2e+20, "conduction_bottom_at": "near k = (0.06, 0.35, 0.47)", "distance_to_the_next_conduction_band_eV": 0.0, "hole_mass_mₑ": 0.63, "hole_masses_by_direction_mₑ": {"at 3° from [10−1]": 0.56, "along b": 0.58, "at 24° from the normal to the bc plane": 0.8}, "hole_density_of_states_mass_mₑ": 0.59, "effective_density_of_valence_states_at_300_K_per_cm3": 1.2e+19, "valence_top_at": "Γ", "distance_to_the_next_valence_band_eV": 0.4}, "ground_state": {"method": "r²SCAN+rVV10", "program": "dft", "energy_above_hull_meV_per_atom": 46, "magnetic_order": "none"}, "notes_on_the_results": {"notes": ["A check of the slopes at some points suggests that the interpolation makes the electrons about 10% too heavy.", "The remaining notes are on the crystal's structure and ground state.", "The ground state's band edges weren't searched for again with spin–orbit coupling, so its gap with that may be too wide."]}, "run_times": {"this_property": ["r²SCAN+rVV10 single point with band energies, 7 runs (80 atoms, 8 k-points): from 29 s (bands at 1 k-point) to 8.1 min (bands at 320 k-points) on 16 vCPUs (Intel Xeon), summing to 32 min.", "BoltzTraP2, band interpolation and Boltzmann transport (80 atoms, 10 bands, 654 irreducible k-points): 11 s on 4 vCPUs (AMD EPYC).", "Together these used 8.5 vCPU-hours."]}}